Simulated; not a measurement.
{"molecule": "W(CO)(NH3)", "what": "The cross section and rate for the ionisation of ammine(carbonyl)tungsten by electrons, with its polarisability, in the gas", "formula": "CH3NOW", "ligands": {"CO": "carbonyl", "NH3": "ammine"}, "about": "Each species is calculated as one molecule in vacuum, in its lowest form found. Molecules are chosen to fill series, and some have never been made.", "series": ["The ions of M(CO)(NH3), in the gas", "The ions of W(CO)L (L neutral), in the gas", "The ions of W(CO)ₙ(NH3), in the gas"], "method": {"structure": "The lowest form found of the neutral, a quintet, from starts that the learned potential OrbMol-v2 proposed. It was relaxed in ωB97X-D3(BJ), in PySCF.", "cross_section": "The binary-encounter-Bethe (BEB) model of Kim and Rudd (Phys. Rev. A 50, 3954), a formula with no fitted constant, on the binding and kinetic energies of Hartree–Fock orbitals from PySCF 2.15.1. Those are in def2-TZVP. The level with the largest share (95%) of the orbital that ωB97X-D3(BJ)'s ion lacks is moved to ωB97M-V's vertical ionisation energy, as is any that lies above that, and the others keep Hartree–Fock's energies, which are often too deep. The rates depend strongly on those levels, so they're rougher than the peak. It's the total over all the ions that a collision gives, but leaves out excitation followed by autoionisation. Orbitals of like energies are listed together. Atoms beyond Ne have that basis uncontracted, and SBKJC core potentials, after Huo and Kim (Chem. Phys. Lett. 319, 576). Ionisation from those cores is left out.", "on_G₀W₀'s_levels": "The same sum, on ωB97X-D3(BJ)'s orbitals in that basis, with their binding energies from PySCF's G₀W₀ (density-fitted, by analytic continuation), and with no level moved. Each estimates a band of the photoelectron spectrum, without spin–orbit coupling, though beyond about 20 eV a real band often breaks up into satellites. Levels that DFT puts deeper than 40 eV only keep DFT's energies, and are marked so. A level's make-up is Löwdin's, in the free atoms' orbitals. Each spin has levels of its own, which only roughly stand for the ion's multiplets.", "dipole_and_polarisability": "ωB97M-V without its VV10 term, in PySCF, with all electrons in x2c-TZVPPall and diffuse functions. The polarisability is the electronic part alone, from the dipole in small static fields."}, "checks_against_measurements": ["On 1 measured peak cross section of a transition metal's compound, BEB on Hartree–Fock's levels is off by 0.30 Å² (2.0%), but that is too few to judge. BEB on G₀W₀'s levels is off by 9.7%.", "The rates, and the cross sections away from the peak, aren't checked.", "On 23 measured first photoelectron bands of transition metals' compounds (mostly closed shells), G₀W₀ is off by a mean of 0.25 eV (2.6%) and at most 0.7 eV, which passes the limit of 5% that was set beforehand. Their deeper levels aren't checked.", "On 16 measured polarisabilities (of hydrides, halides, three metallocenes and OsO4), ωB97M-V is off by a mean of 0.31 Å³ (3.6%), which passes the limit of 6% that was set beforehand, as do its trends. It had no case like this one, so this counts as unchecked."], "vertical_ionisation_energy_eV": {"ωB97M-V": 5.9, "PBE0-D3(BJ)": 5.64, "r²SCAN-D4": 5.56, "B2GP-PLYP-D3(BJ)": 5.84, "CCSD(T)": 5.81}, "Hartree–Fock_orbitals_[binding_eV,kinetic_eV,electrons]": [[4.4, 12.0, 1, "moved to the ionisation energy"], [7.8, 23.5, 1], [8.8, 42.3, 4], [15.1, 45.8, 2], [16.2, 50.4, 2], [17.2, 45.8, 1], [17.7, 55.4, 2], [18.0, 46.0, 1], [19.6, 36.1, 4], [21.3, 69.0, 1], [22.0, 67.2, 1], [33.6, 49.8, 2], [40.6, 77.5, 2], [48.2, 50.9, 2], [49.7, 49.9, 1], [54.4, 48.7, 3], [89.8, 37.0, 1], [93.6, 35.9, 1], [309.1, 436.2, 2], [425.4, 601.8, 2], [561.8, 794.4, 2]], "BEB_cross_section_Å²": {"8 eV": 0.892, "10 eV": 2.2, "12 eV": 3.55, "15 eV": 5.1, "20 eV": 7.18, "30 eV": 10.2, "50 eV": 12.2, "70 eV": 12.4, "100 eV": 11.8, "200 eV": 9.3, "500 eV": 5.47, "1000 eV": 3.33}, "its_peak": {"eV": 66, "Å²": 12.4}, "BEB_rate_coefficient_for_Maxwellian_electrons_m³_per_s": {"kT = 2 eV": {"value": 2.5e-15, "with_the_methods'_highest_and_lowest_ionisation_energies": [2.5e-15, 3e-15]}, "kT = 3 eV": {"value": 1e-14, "with_the_methods'_highest_and_lowest_ionisation_energies": [1e-14, 1.2e-14]}, "kT = 5 eV": {"value": 3.7e-14, "with_the_methods'_highest_and_lowest_ionisation_energies": [3.7e-14, 4e-14]}, "kT = 10 eV": {"value": 1.2e-13, "with_the_methods'_highest_and_lowest_ionisation_energies": [1.2e-13, 1.3e-13]}}, "on_G₀W₀'s_levels": {"G₀W₀_levels_[binding_eV,kinetic_eV,electrons,make-up]": [[5.3, 18.0, 1, "61% W 6s, 33% W 5d"], [6.7, 42.0, 2, "100% W 5d"], [7.2, 22.7, 1, "57% W 6s, 41% W 5d"], [7.5, 43.0, 2, "73% W 5d"], [13.4, 48.5, 1, "53% N 2p"], [13.6, 47.4, 1, "62% N 2p"], [14.7, 52.6, 2, "67% O 2p, 30% C 2p"], [15.1, 45.8, 1, "31% N 2p"], [15.3, 54.2, 2, "68% O 2p, 28% C 2p"], [15.6, 47.9, 1, "24% O 2p, 21% N 2p"], [18.0, 67.6, 1, "50% O 2p, 20% C 2s"], [18.5, 65.5, 1, "45% O 2p, 24% C 2s"], [18.7, 36.9, 4, "66% N 2p, 30% H 1s"], [29.8, 50.5, 2, "61% N 2s, 34% H 1s"], [33.9, 78.6, 2, "58% O 2s"], [45.1, 50.6, 2, "100% W 5p", "DFT's"], [46.1, 49.8, 1, "97% W 5p", "DFT's"], [47.9, 49.4, 3, "99% W 5p", "DFT's"], [81.5, 37.4, 1, "98% W 5s", "DFT's"], [83.2, 36.9, 1, "98% W 5s", "DFT's"], [282.0, 435.4, 2, "99% C 1s", "DFT's"], [394.2, 601.4, 2, "100% N 1s", "DFT's"], [524.6, 793.7, 2, "100% O 1s", "DFT's"]], "BEB_cross_section_Å²": {"8 eV": 1.76, "10 eV": 3.75, "12 eV": 5.37, "15 eV": 7.23, "20 eV": 9.93, "30 eV": 13.3, "50 eV": 15.3, "70 eV": 15.4, "100 eV": 14.5, "200 eV": 11.2, "500 eV": 6.51, "1000 eV": 3.93}, "its_peak": {"eV": 60, "Å²": 15.5}, "BEB_rate_coefficient_for_Maxwellian_electrons_m³_per_s": {"kT = 2 eV": 4.3e-15, "kT = 3 eV": 1.6e-14, "kT = 5 eV": 5.4e-14, "kT = 10 eV": 1.7e-13}, "agreement": "Its first level, at 5.32 eV, is 9% below ωB97M-V's vertical ionisation energy without its spin–orbit shift. Its peak is 25% above that on Hartree–Fock's levels, and its rate at kT = 3 eV is 58% above theirs."}, "in_ωB97M-V": {"dipole_moment_D": 5.82, "mean_polarisability_Å³": 17.2}, "atoms_in_ωB97X-D3(BJ)_Å": "W 0.000 0.000 0.000; C 0.015 -0.737 -1.886; O 0.024 -1.154 -2.954; N -0.016 0.812 2.069; H 0.118 1.821 2.052; H 0.731 0.392 2.619; H -0.906 0.609 2.521", "run_times": ["ωB97X-D3(BJ) relaxations of a neutral species, with its vibrations, and its single points in four functionals and with spin–orbit coupling, and its ions at that structure, its Hartree–Fock orbitals and its dipole in small fields, in PySCF (7 atoms): 1,984 s on 4 vCPUs (AMD EPYC).", "ωB97X-D3(BJ) single points of a neutral and its cation, with the neutral's Hartree–Fock orbitals and G0W0 levels, in PySCF (7 atoms): 39 s on 4 vCPUs (AMD EPYC)."]}